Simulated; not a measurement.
{"series": "Responses to fields and strains: Al0.67Sc0.33N with n Ca on cation sites and n Si on cation sites, in a cell of 48 formula units, stress-free", "what_changes": "the number n", "about": "These values are gathered from the members' own records, and the series may have further members that aren't given here. A pair of members is compared in the methods that have both. The methods disagree on it if two put it in opposite orders, each by more than any stated margin, and it's otherwise too close to tell if one is within that margin. Signs are counted likewise. A percentage is null where the mean size is within the margin. Agreement between methods doesn't show that they're right.", "quantities": [{"quantity": "the wurtzite phase's static permittivity along c", "methods_and_checks": ["DFT, for one domain at 0 K, from structures that the learned potential PET-MAD proposed. Each functional has its own relaxations. Against measurements, the static permittivity of stress-free cells in r²SCAN+rVV10 had errors of −35 to +15% (9 values) in AlN and its alloys."], "members": [{"member": "n = 0 (Al32Sc16N48)", "r²SCAN+rVV10": 12.93, "r²SCAN": 12.89, "PBEsol": 13.91, "LDA": 13.76, "HSE06": 12.78}, {"member": "n = 1 (Al30Sc16SiCaN48)", "r²SCAN+rVV10": 13.03, "r²SCAN": 13.02, "PBEsol": 13.98, "LDA": 13.81, "HSE06": 12.85}, {"member": "n = 2 (Al28Sc16Si2Ca2N48)", "r²SCAN+rVV10": 12.88, "r²SCAN": 12.89, "PBEsol": 13.8, "LDA": 13.6, "HSE06": 12.7}, {"member": "n = 4 (Al24Sc16Si4Ca4N48)", "r²SCAN+rVV10": 13.6, "r²SCAN": 13.51, "PBEsol": 15.06, "LDA": 15.09, "HSE06": 13.36}], "agreement": {"margin": 0.05, "all methods": {"on_each_member's_sign": {"agree": 4, "disagree": 0}, "on_each_pair's_order": {"agree": 4, "disagree": 0, "too_close_to_tell": 2}}, "r²SCAN against r²SCAN+rVV10": {"on_each_member's_sign": {"agree": 4, "disagree": 0}, "on_each_pair's_order": {"agree": 5, "disagree": 0, "too_close_to_tell": 1}, "mean_difference": -0.0325, "mean_absolute_difference_as_percent_of_the_mean_size": 0.3, "mean_absolute_difference_in_changes_between_members_as_percent_of_their_mean_size": 14.6}, "PBEsol against r²SCAN+rVV10": {"on_each_member's_sign": {"agree": 4, "disagree": 0}, "on_each_pair's_order": {"agree": 5, "disagree": 0, "too_close_to_tell": 1}, "mean_difference": 1.08, "mean_absolute_difference_as_percent_of_the_mean_size": 8.2, "mean_absolute_difference_in_changes_between_members_as_percent_of_their_mean_size": 73.0}, "LDA against r²SCAN+rVV10": {"on_each_member's_sign": {"agree": 4, "disagree": 0}, "on_each_pair's_order": {"agree": 4, "disagree": 0, "too_close_to_tell": 2}, "mean_difference": 0.955, "mean_absolute_difference_as_percent_of_the_mean_size": 7.3, "mean_absolute_difference_in_changes_between_members_as_percent_of_their_mean_size": 104.4}, "HSE06 against r²SCAN+rVV10": {"on_each_member's_sign": {"agree": 4, "disagree": 0}, "on_each_pair's_order": {"agree": 5, "disagree": 0, "too_close_to_tell": 1}, "mean_difference": -0.188, "mean_absolute_difference_as_percent_of_the_mean_size": 1.4, "mean_absolute_difference_in_changes_between_members_as_percent_of_their_mean_size": 11.9}}}, {"quantity": "the wurtzite phase's e33, in C/m²", "methods_and_checks": ["DFT, for one domain at 0 K, from structures that the learned potential PET-MAD proposed. Each functional has its own relaxations. Against measurements, the constants e of stress-free cells in r²SCAN+rVV10 had errors of −13 to +24% (14 values) in AlN and its alloys."], "members": [{"member": "n = 0 (Al32Sc16N48)", "r²SCAN+rVV10": 2.52, "r²SCAN": 2.41, "PBEsol": 2.69, "LDA": 2.85, "HSE06": 2.53}, {"member": "n = 1 (Al30Sc16SiCaN48)", "r²SCAN+rVV10": 2.52, "r²SCAN": 2.43, "PBEsol": 2.65, "LDA": 2.8, "HSE06": 2.52}, {"member": "n = 2 (Al28Sc16Si2Ca2N48)", "r²SCAN+rVV10": 2.37, "r²SCAN": 2.29, "PBEsol": 2.49, "LDA": 2.63, "HSE06": 2.36}, {"member": "n = 4 (Al24Sc16Si4Ca4N48)", "r²SCAN+rVV10": 2.43, "r²SCAN": 2.28, "PBEsol": 2.8, "LDA": 2.94, "HSE06": 2.38}], "agreement": {"margin": 0.015, "all methods": {"on_each_member's_sign": {"agree": 4, "disagree": 0}, "on_each_pair's_order": {"agree": 2, "disagree": 3, "too_close_to_tell": 1}}, "r²SCAN against r²SCAN+rVV10": {"on_each_member's_sign": {"agree": 4, "disagree": 0}, "on_each_pair's_order": {"agree": 4, "disagree": 0, "too_close_to_tell": 2}, "mean_difference": -0.108, "mean_absolute_difference_as_percent_of_the_mean_size": 4.4, "mean_absolute_difference_in_changes_between_members_as_percent_of_their_mean_size": 42.6}, "PBEsol against r²SCAN+rVV10": {"on_each_member's_sign": {"agree": 4, "disagree": 0}, "on_each_pair's_order": {"agree": 3, "disagree": 2, "too_close_to_tell": 1}, "mean_difference": 0.197, "mean_absolute_difference_as_percent_of_the_mean_size": 8.0, "mean_absolute_difference_in_changes_between_members_as_percent_of_their_mean_size": 146.3}, "LDA against r²SCAN+rVV10": {"on_each_member's_sign": {"agree": 4, "disagree": 0}, "on_each_pair's_order": {"agree": 3, "disagree": 2, "too_close_to_tell": 1}, "mean_difference": 0.345, "mean_absolute_difference_as_percent_of_the_mean_size": 14.0, "mean_absolute_difference_in_changes_between_members_as_percent_of_their_mean_size": 148.1}, "HSE06 against r²SCAN+rVV10": {"on_each_member's_sign": {"agree": 4, "disagree": 0}, "on_each_pair's_order": {"agree": 5, "disagree": 0, "too_close_to_tell": 1}, "mean_difference": -0.0125, "mean_absolute_difference_as_percent_of_the_mean_size": 0.7, "mean_absolute_difference_in_changes_between_members_as_percent_of_their_mean_size": 35.2}}}, {"quantity": "the wurtzite phase's d33 with its plane clamped, in pm/V", "methods_and_checks": ["DFT, for one domain at 0 K, from structures that the learned potential PET-MAD proposed. Each functional has its own relaxations. Against measurements, the constants d of stress-free cells in r²SCAN+rVV10 had errors of −22 to +28% (9 values) in AlN and its alloys."], "members": [{"member": "n = 0 (Al32Sc16N48)", "r²SCAN+rVV10": 12.06, "r²SCAN": 11.32, "PBEsol": 14.52, "LDA": 15.29, "HSE06": 12.17}, {"member": "n = 1 (Al30Sc16SiCaN48)", "r²SCAN+rVV10": 12.17, "r²SCAN": 11.56, "PBEsol": 14.28, "LDA": 14.9, "HSE06": 12.22}, {"member": "n = 2 (Al28Sc16Si2Ca2N48)", "r²SCAN+rVV10": 11.46, "r²SCAN": 10.93, "PBEsol": 13.32, "LDA": 13.88, "HSE06": 11.42}, {"member": "n = 4 (Al24Sc16Si4Ca4N48)", "r²SCAN+rVV10": 12.68, "r²SCAN": 11.54, "PBEsol": 17.4, "LDA": 17.62, "HSE06": 12.3}], "agreement": {"margin": 0.05, "all methods": {"on_each_member's_sign": {"agree": 4, "disagree": 0}, "on_each_pair's_order": {"agree": 4, "disagree": 1, "too_close_to_tell": 1}}, "r²SCAN against r²SCAN+rVV10": {"on_each_member's_sign": {"agree": 4, "disagree": 0}, "on_each_pair's_order": {"agree": 5, "disagree": 0, "too_close_to_tell": 1}, "mean_difference": -0.755, "mean_absolute_difference_as_percent_of_the_mean_size": 6.2, "mean_absolute_difference_in_changes_between_members_as_percent_of_their_mean_size": 52.0}, "PBEsol against r²SCAN+rVV10": {"on_each_member's_sign": {"agree": 4, "disagree": 0}, "on_each_pair's_order": {"agree": 5, "disagree": 1}, "mean_difference": 2.79, "mean_absolute_difference_as_percent_of_the_mean_size": 23.1, "mean_absolute_difference_in_changes_between_members_as_percent_of_their_mean_size": 236.9}, "LDA against r²SCAN+rVV10": {"on_each_member's_sign": {"agree": 4, "disagree": 0}, "on_each_pair's_order": {"agree": 5, "disagree": 1}, "mean_difference": 3.33, "mean_absolute_difference_as_percent_of_the_mean_size": 27.5, "mean_absolute_difference_in_changes_between_members_as_percent_of_their_mean_size": 213.8}, "HSE06 against r²SCAN+rVV10": {"on_each_member's_sign": {"agree": 4, "disagree": 0}, "on_each_pair's_order": {"agree": 5, "disagree": 0, "too_close_to_tell": 1}, "mean_difference": -0.065, "mean_absolute_difference_as_percent_of_the_mean_size": 1.2, "mean_absolute_difference_in_changes_between_members_as_percent_of_their_mean_size": 41.4}}}, {"quantity": "the wurtzite phase's thickness coupling kt², in %", "methods_and_checks": ["DFT, for one domain at 0 K, from structures that the learned potential PET-MAD proposed. Each functional has its own relaxations. Against measurements, the coupling of stress-free cells in r²SCAN+rVV10 had errors of −4 to +94% (7 values) in AlN and its alloys."], "members": [{"member": "n = 0 (Al32Sc16N48)", "r²SCAN+rVV10": 21.0, "r²SCAN": 19.3, "PBEsol": 24.0, "LDA": 26.4, "HSE06": 21.4}, {"member": "n = 1 (Al30Sc16SiCaN48)", "r²SCAN+rVV10": 21.0, "r²SCAN": 19.6, "PBEsol": 23.4, "LDA": 25.5, "HSE06": 21.3}, {"member": "n = 2 (Al28Sc16Si2Ca2N48)", "r²SCAN+rVV10": 19.2, "r²SCAN": 18.0, "PBEsol": 21.3, "LDA": 23.3, "HSE06": 19.4}, {"member": "n = 4 (Al24Sc16Si4Ca4N48)", "r²SCAN+rVV10": 20.4, "r²SCAN": 18.0, "PBEsol": 26.7, "LDA": 28.0, "HSE06": 19.8}], "agreement": {"margin": 0.15, "all methods": {"on_each_member's_sign": {"agree": 4, "disagree": 0}, "on_each_pair's_order": {"agree": 2, "disagree": 3, "too_close_to_tell": 1}}, "r²SCAN against r²SCAN+rVV10": {"on_each_member's_sign": {"agree": 4, "disagree": 0}, "on_each_pair's_order": {"agree": 4, "disagree": 0, "too_close_to_tell": 2}, "mean_difference": -1.67, "mean_absolute_difference_as_percent_of_the_mean_size": 8.2, "mean_absolute_difference_in_changes_between_members_as_percent_of_their_mean_size": 65.0}, "PBEsol against r²SCAN+rVV10": {"on_each_member's_sign": {"agree": 4, "disagree": 0}, "on_each_pair's_order": {"agree": 3, "disagree": 2, "too_close_to_tell": 1}, "mean_difference": 3.45, "mean_absolute_difference_as_percent_of_the_mean_size": 16.9, "mean_absolute_difference_in_changes_between_members_as_percent_of_their_mean_size": 220.0}, "LDA against r²SCAN+rVV10": {"on_each_member's_sign": {"agree": 4, "disagree": 0}, "on_each_pair's_order": {"agree": 3, "disagree": 2, "too_close_to_tell": 1}, "mean_difference": 5.4, "mean_absolute_difference_as_percent_of_the_mean_size": 26.5, "mean_absolute_difference_in_changes_between_members_as_percent_of_their_mean_size": 190.0}, "HSE06 against r²SCAN+rVV10": {"on_each_member's_sign": {"agree": 4, "disagree": 0}, "on_each_pair's_order": {"agree": 5, "disagree": 0, "too_close_to_tell": 1}, "mean_difference": 0.075, "mean_absolute_difference_as_percent_of_the_mean_size": 1.8, "mean_absolute_difference_in_changes_between_members_as_percent_of_their_mean_size": 51.7}}}, {"quantity": "the wurtzite phase's C33, in GPa", "methods_and_checks": ["DFT, for one domain at 0 K, from structures that the learned potential PET-MAD proposed. Each functional has its own relaxations. Against measurements, the stiffness of stress-free cells in r²SCAN+rVV10 had errors of −16 to +14% (19 values) in AlN and its alloys."], "members": [{"member": "n = 0 (Al32Sc16N48)", "r²SCAN+rVV10": 209.0, "r²SCAN": 213.0, "PBEsol": 185.0, "LDA": 187.0, "HSE06": 208.0}, {"member": "n = 1 (Al30Sc16SiCaN48)", "r²SCAN+rVV10": 207.0, "r²SCAN": 210.0, "PBEsol": 185.0, "LDA": 188.0, "HSE06": 206.0}, {"member": "n = 2 (Al28Sc16Si2Ca2N48)", "r²SCAN+rVV10": 207.0, "r²SCAN": 209.0, "PBEsol": 187.0, "LDA": 190.0, "HSE06": 207.0}, {"member": "n = 4 (Al24Sc16Si4Ca4N48)", "r²SCAN+rVV10": 192.0, "r²SCAN": 198.0, "PBEsol": 161.0, "LDA": 167.0, "HSE06": 193.0}], "agreement": {"margin": 1.5, "all methods": {"on_each_member's_sign": {"agree": 4, "disagree": 0}, "on_each_pair's_order": {"agree": 3, "disagree": 1, "too_close_to_tell": 2}}, "r²SCAN against r²SCAN+rVV10": {"on_each_member's_sign": {"agree": 4, "disagree": 0}, "on_each_pair's_order": {"agree": 5, "disagree": 0, "too_close_to_tell": 1}, "mean_difference": 3.75, "mean_absolute_difference_as_percent_of_the_mean_size": 1.8, "mean_absolute_difference_in_changes_between_members_as_percent_of_their_mean_size": 25.5}, "PBEsol against r²SCAN+rVV10": {"on_each_member's_sign": {"agree": 4, "disagree": 0}, "on_each_pair's_order": {"agree": 3, "disagree": 1, "too_close_to_tell": 2}, "mean_difference": -24.2, "mean_absolute_difference_as_percent_of_the_mean_size": 11.9, "mean_absolute_difference_in_changes_between_members_as_percent_of_their_mean_size": 68.6}, "LDA against r²SCAN+rVV10": {"on_each_member's_sign": {"agree": 4, "disagree": 0}, "on_each_pair's_order": {"agree": 3, "disagree": 1, "too_close_to_tell": 2}, "mean_difference": -20.8, "mean_absolute_difference_as_percent_of_the_mean_size": 10.2, "mean_absolute_difference_in_changes_between_members_as_percent_of_their_mean_size": 52.9}, "HSE06 against r²SCAN+rVV10": {"on_each_member's_sign": {"agree": 4, "disagree": 0}, "on_each_pair's_order": {"agree": 4, "disagree": 0, "too_close_to_tell": 2}, "mean_difference": -0.25, "mean_absolute_difference_as_percent_of_the_mean_size": 0.4, "mean_absolute_difference_in_changes_between_members_as_percent_of_their_mean_size": 13.7}}}]}